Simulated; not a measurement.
{"formula": "TiCoPtGa", "space_group": "F-43m", "property": "magnetocrystalline anisotropy and orbital moments", "method": {"name": "r²SCAN with spin–orbit coupling, by second variation with a local stand-in for r²SCAN's exchange–correlation kernel in the spins' response", "program": "dft", "known_error": "We haven't tested its orbital moments against measurements."}, "notes": ["Orbital moments are means over a site's atoms, within atomic spheres, in second variation, and positive where parallel to the atom's spin.", "The finest k-mesh has 729 points, with 44 empty bands and a smearing of 0.1 eV.", "The remaining notes are on the crystal's structure and ground state.", "r²SCAN can give a metal moments that are too large, or that the real one lacks, and can choose the wrong order."], "caution": "The crystal's structure or ground state is in some doubt; see the notes after the results.", "structure": {"cell": {"a": 6.072}, "sites": [["Ti", "4a", 0, 0, 0], ["Co", "4c", 0.25, 0.25, 0.25], ["Pt", "4d", 0.75, 0.75, 0.75], ["Ga", "4b", 0.5, 0.5, 0.5]], "relaxed_in": "r²SCAN", "starting_structure": "a calculated one from the Alexandria database"}, "values": {"anisotropy_constant_MJ_per_m3": null, "spin_magnetisation_T": 0.42, "orbital_moments_μB": {"spins along a": {"Ti": 0.011, "Co": 0.029, "Pt": 0.016}}}, "ground_state": {"method": "r²SCAN", "program": "dft", "energy_above_hull_meV_per_atom": 0, "magnetic_order": "ferromagnetic", "kind_of_order_is_decided_in_this_method": false}, "notes_on_the_results": {"notes": ["Spin–orbit coupling is added to the collinear state by second variation. In r²SCAN the spin moments within atomic spheres are Ti 0.12, Co 1.71, Pt 0.18 μB.", "The crystal and its order are cubic, so to second order in the coupling no direction is favoured. The fourth-order constant that is left isn't calculated. In a metal it is usually some hundredths of a MJ/m³, but can be much more where an atom has a large orbital moment.", "The remaining notes are on the crystal's structure and ground state.", "The magnetic order is undecided, since the lowest states are too close to rank with confidence."]}, "run_times": {"this_property": ["r²SCAN single point with force-theorem magnetic anisotropy (4 atoms, 9×9×9 k-mesh, spin-polarised): 38 s on 4 vCPUs (Intel Xeon)."]}}